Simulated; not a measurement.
{"formula": "La2MgAlSe5", "space_group": "Cmc2_1", "property": "plasma frequency and Fermi velocity", "method": {"name": "r²SCAN+rVV10", "program": "The DFT code and BoltzTraP2 26.3.1", "known_error": "In our tests on 28 metals, its plasma frequencies missed the measured ones by 13% in the median and were mostly too high, most of all in the magnets Fe and FeSn, at 1.7 and 2.6 times the measured."}, "notes": ["BoltzTraP2 interpolated the bands from 605 irreducible k-points. The sums over the Fermi surface are at 300 K, without spin–orbit coupling. The plasma frequency is Drude's, unscreened. All electrons are taken to have one mean free path λ, which isn't calculated. Correlations that make electrons heavier are left out."], "caution": "Some of these results are doubtful; see the notes after them.", "values": {"plasma_frequency_eV": 1.84, "rms_fermi_velocity_1e5_m_per_s": 3.93, "resistivity_times_mean_free_path_1e-16_ohm_m2": 64.1, "lowest_plasma_frequency_eV": 0.39, "highest_plasma_frequency_eV": 3.07, "resistivity_times_mean_free_path_along_best_axis_1e-16_ohm_m2": 24.4, "resistivity_times_mean_free_path_along_worst_axis_1e-16_ohm_m2": 744}, "structure": {"cell": {"a": 3.99, "b": 17.724, "c": 12.489}, "sites": [["La", "4a", 0, 0.1204, 0], ["La", "4a", 0, 0.1338, 0.3545], ["Mg", "4a", 0, 0.2032, 0.6526], ["Al", "4a", 0, 0.4421, 0.2443], ["Se", "4a", 0, 0.0403, 0.6389], ["Se", "4a", 0, 0.2928, 0.0091], ["Se", "4a", 0, 0.3155, 0.3094], ["Se", "4a", 0, 0.3518, 0.6757], ["Se", "4a", 0, 0.4948, 0.9094]], "relaxed_in": "r²SCAN+rVV10", "starting_structure": "a calculated one from the Alexandria database"}, "ground_state": {"method": "r²SCAN+rVV10", "program": "dft", "energy_above_hull_meV_per_atom": 86, "magnetic_order": "none"}, "notes_on_the_results": {"notes": ["The plasma frequency is 3.07 eV along a, 0.79 along c and 0.39 along b, with a root mean square of 1.84. On their own k-mesh, these sums have 0.21 states per eV and atom at the Fermi level.", "The resistivity times λ is 24.4 × 10⁻¹⁶ Ω m² along a, 224 along c and 744 along b, with a harmonic mean of 64.1.", "Its free electrons move almost only along one direction. Such a metal often opens a gap by a Peierls distortion, which needs a larger cell or less symmetry than the relaxation allows."]}, "run_times": {"this_property": ["r²SCAN+rVV10 single point with band energies, 7 runs (18 atoms, 120 k-points): from 22 s (bands at 48 k-points) to 2.2 min (bands at 320 k-points) on 16 vCPUs (AMD EPYC), summing to 11 min.", "BoltzTraP2, band interpolation and Boltzmann transport, 4 runs (18 atoms, 6 bands): from 2 s (48 irreducible k-points) to 4 s (605 irreducible k-points) on 4 vCPUs (AMD EPYC), summing to 12 s.", "Together these used 2.9 vCPU-hours."]}}